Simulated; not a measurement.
{"formula": "AgZn5", "space_group": "Amm2", "property": "plasma frequency and Fermi velocity", "method": {"name": "r²SCAN", "program": "The DFT code and BoltzTraP2 26.3.1", "known_error": "In our tests on 28 metals, its plasma frequencies missed the measured ones by 13% in the median and were mostly too high, most of all in the magnets Fe and FeSn, at 1.7 and 2.6 times the measured."}, "notes": ["BoltzTraP2 interpolated the bands from 2670 irreducible k-points. The sums over the Fermi surface are at 300 K, without spin–orbit coupling. The plasma frequency is Drude's, unscreened. All electrons are taken to have one mean free path λ, which isn't calculated. Correlations that make electrons heavier are left out."], "values": {"plasma_frequency_eV": 7.84, "rms_fermi_velocity_1e5_m_per_s": 12.9, "resistivity_times_mean_free_path_1e-16_ohm_m2": 10.9, "lowest_plasma_frequency_eV": 7.64, "highest_plasma_frequency_eV": 8.14, "resistivity_times_mean_free_path_along_best_axis_1e-16_ohm_m2": 10.1, "resistivity_times_mean_free_path_along_worst_axis_1e-16_ohm_m2": 11.5}, "structure": {"cell": {"a": 4.332, "b": 2.82, "c": 14.336}, "sites": [["Ag", "2a", 0, 0, 0], ["Zn", "2a", 0, 0, 0.3303], ["Zn", "2a", 0, 0, 0.6675], ["Zn", "2b", 0.5, 0, 0.113], ["Zn", "2b", 0.5, 0, 0.44], ["Zn", "2b", 0.5, 0, 0.7771]], "relaxed_in": "r²SCAN", "starting_structure": "a calculated one from the Alexandria database"}, "ground_state": {"method": "r²SCAN", "program": "dft", "energy_above_hull_meV_per_atom": 8, "magnetic_order": "none"}, "notes_on_the_results": {"notes": ["The plasma frequency is 8.14 eV along a, 7.71 along c and 7.64 along b, with a root mean square of 7.84. On their own k-mesh, these sums have 0.21 states per eV and atom at the Fermi level.", "The resistivity times λ is 10.1 × 10⁻¹⁶ Ω m² along a, 11.2 along c and 11.5 along b, with a harmonic mean of 10.9.", "The remaining notes are on the crystal's structure and ground state.", "The crystal lies 8 meV per atom above another structure of this formula, one from OQMD in space group P-62m."]}, "run_times": {"this_property": ["r²SCAN single point with band energies, 4 runs (6 atoms, 480 k-points): from 17 s (bands at 170 k-points) to 35 s (bands at 320 k-points) on 4 vCPUs, summing to 1.8 min.", "r²SCAN single point with band energies, 5 runs (6 atoms, 480 k-points): from 10 s (bands at 399 k-points) to 15 s (bands at 890 k-points) on 16 vCPUs, summing to 59 s.", "BoltzTraP2, band interpolation and Boltzmann transport, 4 runs (6 atoms, 4 bands): from 17 s (170 irreducible k-points) to 52 s (2,670 irreducible k-points) on 4 vCPUs (AMD EPYC), summing to 1.7 min.", "Together these used 30 vCPU-minutes."]}}